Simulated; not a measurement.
{"material": "A free film of monoclinic (P2₁/c) Hf0.5Zr0.5O2 with (001) faces, 6 layers of cations thick, in a 2×1 cell, at its crystal's own lattice, bare, doped with 1 × (2 La for Hf and 1 O vacancy) in the cell", "series": ["A free film of Hf0.5Zr0.5O2, 6 layers of cations thick, with 4 in each, at its crystal's own lattice, doped with 1 × (2 La for Hf and 1 O vacancy) in the cell. What changes is the phase and its face.", "A free film of a compound in the phase monoclinic (P2₁/c) with (001) faces, 6 layers of cations thick, in a 2×1 cell, at its crystal's own lattice, bare, doped with 1 × (2 La for the host's cation and 1 O vacancy) in the cell. What changes is the compound.", "A free film of monoclinic (P2₁/c) Hf0.5Zr0.5O2 with (001) faces, 6 layers of cations thick, in a 2×1 cell, at its crystal's own lattice, bare, doped with 1 × (a dopant's neutral group) in the cell. What changes is the dopant."], "method": "Plane-wave PAW DFT in VASP 6.6.1, with static nuclei and a 600 eV cutoff, on a neutral periodic film of Zr12Hf10La2O47 with 14 Å of vacuum and a dipole correction. It was cut from the crystal's r²SCAN+rVV10 structure (indexed on a cell of 5.109, 5.208 and 5.269 Å at 90.0°, 99.2° and 90.0°), with a face of 10.217 × 5.208 Å at 90.0°. Hf and Zr fill alternate planes, which cross the film. Energies are on a 1×2 k-mesh that is shifted off Γ. Levels are on a 1×2 one with Γ, which can miss a band's edge, and so are HSE06's energies, as differences from r²SCAN+rVV10's. One-shot HSE06 is HSE06's energy and levels on r²SCAN+rVV10's orbitals, without self-consistency. There is no vibrational energy, substrate or electrode. The cell has 24 cation sites, 4 in each layer, so the dopants aren't dilute. At each depth the learned potential PET-MAD, with an electrostatic term of ours, searched their sites and surroundings, from the undoped film's r²SCAN+rVV10 structure. The dopants stay in the named layers of cations, or for an anion beside them, and anything that only balances their charge may lie about a layer further. The middle is only 2 layers under a face's, so it isn't the bulk. It is both central layers, which dopants may share, so the sign of the vacuum's step there can depend on which the search took. A dopant may also take a Zr's place, and that Zr then takes a nearby Hf's in its layer. r²SCAN+rVV10 relaxed the lowest few, with every atom free and steps from PET-MAD, and the other functionals' values are single points on the lowest that keeps the phase, or failing that the lowest. For the solution energy the undoped film takes up 2 cations of hexagonal La2O3 and gives off 2 cations of monoclinic HfO2. By our own mark, a doped film keeps its phase if the bonds of the half of its cations that lie furthest from the dopants are, as vectors, within 0.16 Å of the undoped film's on average.", "known_errors": ["r²SCAN+rVV10's segregation energies, against 4 estimated from annealed surfaces (Y in ZrO2 and Al2O3, Ca in MgO and Mg in Al2O3): 143% off on average (our mark is 50%), and 3 are too large in size; 4 of 4 have the right sign. This missed our marks. Their trends across dopants, and the solution energies, are unchecked.", "The crystals' ionisation energies in HSE06, one-shot or self-consistent, against 9 from photoemission on oxides and GaN: 7% off on average (our mark is 10%), and 3 are too large in size; the changes between them are 71% off (mark 50%), and 24 of 27 go the right way. This missed our marks.", "A search with twice the effort, from another seed, found a lower form, by over 0.05 eV a cell, in 3 of 35 of the dopants' depths that keep their phase. The largest gain was 1.05 eV a cell, or 70% of their mean solution energy.", "In PBEsol, Quantum ESPRESSO's energies for each area differ from VASP's by 1.1% on average, in 82 of our bare films.", "On average over the 306 of our bare Hf0.5Zr0.5O2 films that had both, one-shot HSE06 differs from self-consistent HSE06 by 0.2% in the energy for each area, +0.05 eV (+0.6%) in the ionisation energy and +0.13 eV (+2.4%) in the gap.", "A dopant's own empty level may be further off. One-shot gaps are wider than self-consistent ones by 10% in TiO2, 32% in CeO2, and within 5% of them in our other compounds that had both.", "A doped film often has several nearly tied forms, and which is lowest can change the vacuum's step by 1 eV, or as much as its whole size."], "doubts": ["Some of these results are doubtful; see the notes after them."], "thickness_at_the_crystal's_density_nm": 1.56, "segregation_energy_eV_per_La": {"about": "The film's energy with the dopants there, over that with them in its middle.", "in the top layer": {"r²SCAN+rVV10": -1.304, "r²SCAN": -1.267, "PBEsol": -1.211, "LDA": -1.307, "one-shot HSE06": -1.215, "methods_agree_on_the_sign": "yes"}, "in the second layer": {"r²SCAN+rVV10": -0.708, "r²SCAN": -0.714, "PBEsol": -0.734, "LDA": -0.736, "one-shot HSE06": -0.757, "methods_agree_on_the_sign": "yes"}}, "about_the_edges": "Against the vacuum beside each face. The film's own edges are its last filled and first empty levels, wherever in the film they lie.", "the_undoped_film's_own_edges_eV": {"r²SCAN+rVV10": {"top": {"ionisation_energy": 7.33, "electron_affinity": 3.25}, "bottom": {"ionisation_energy": 7.81, "electron_affinity": 3.73}, "gap": 4.08}, "one-shot HSE06": {"top": {"ionisation_energy": 8.1, "electron_affinity": 2.8}, "bottom": {"ionisation_energy": 8.58, "electron_affinity": 3.28}, "gap": 5.3}}, "about_the_sites": "Coordinations are Hoppe's effective ones, with their weighted bond lengths, and charges are Bader's. A vacancy's place is the undoped film's O site that is left over when the others are paired with the doped film's anions. Those often move so that two or more sites share the vacancy, and another of them, a few Å away, could then as well have been given.", "with_the_dopants": {"in the top layer": {"search": "PET-MAD relaxed 864 starts, of which 0 left the phase, and r²SCAN+rVV10 relaxed 3. Of PET-MAD's starts, 9 came from the forms that like dopants or hosts take. The others ended +0.12 and +0.19 eV from this one.", "r²SCAN+rVV10_change_in_the_bonds_far_from_them_A": 0.02, "that_change_in_each_layer_from_the_top_A": [0.85, 0.2, 0.08, 0.04, 0.02, 0.01], "solution_energy_eV_per_La": {"r²SCAN+rVV10": -0.849, "r²SCAN": -0.788, "PBEsol": -0.822, "LDA": -0.999, "one-shot HSE06": -0.798, "methods_agree_on_the_sign": "yes"}, "change_from_the_undoped_film_in_the_top's_vacuum_over_the_bottom's_eV": {"PBEsol": -1.59, "LDA": -1.59}, "the_film's_own_edges_eV": {"r²SCAN+rVV10": {"top": {"ionisation_energy": 5.98, "electron_affinity": 1.64}, "bottom": {"ionisation_energy": 8.11, "electron_affinity": 3.77}, "gap": 4.34}, "one-shot HSE06": {"top": {"ionisation_energy": 6.73, "electron_affinity": 1.26}, "bottom": {"ionisation_energy": 8.86, "electron_affinity": 3.39}, "gap": 5.46}}, "r²SCAN+rVV10_sites": [{"what": "La", "coordination": 4.7, "bond_A": 2.372, "bader_charge_e": 2.15}, {"what": "La", "depth_under_the_top_layer_A": -0.53, "distances_to_those_before_A": [4.62], "coordination": 4.5, "bond_A": 2.345, "bader_charge_e": 2.14}, {"what": "O vacancy", "depth_under_the_top_layer_A": -1.0, "distances_to_those_before_A": [2.31, 4.46]}]}, "in the second layer": {"search": "PET-MAD relaxed 829 starts, of which 11 left the phase, and r²SCAN+rVV10 relaxed 5. Of PET-MAD's starts, 33 came from the forms that like dopants or hosts take. The others ended +1.09 (out of the phase), +1.42, +1.43 and +1.44 eV from this one.", "r²SCAN+rVV10_change_in_the_bonds_far_from_them_A": 0.05, "that_change_in_each_layer_from_the_top_A": [0.94, 0.59, 0.16, 0.07, 0.03, 0.03], "solution_energy_eV_per_La": {"r²SCAN+rVV10": -0.253, "r²SCAN": -0.235, "PBEsol": -0.345, "LDA": -0.428, "one-shot HSE06": -0.34, "methods_agree_on_the_sign": "yes"}, "change_from_the_undoped_film_in_the_top's_vacuum_over_the_bottom's_eV": {"r²SCAN+rVV10": 0.05, "r²SCAN": 0.05, "PBEsol": 0.04, "LDA": 0.05}, "the_film's_own_edges_eV": {"r²SCAN+rVV10": {"top": {"ionisation_energy": 7.7, "electron_affinity": 3.45}, "bottom": {"ionisation_energy": 8.13, "electron_affinity": 3.88}, "gap": 4.25}, "one-shot HSE06": {"top": {"ionisation_energy": 8.46, "electron_affinity": 2.95}, "bottom": {"ionisation_energy": 8.88, "electron_affinity": 3.38}, "gap": 5.5}}, "r²SCAN+rVV10_sites": [{"what": "La", "depth_under_the_top_layer_A": 2.51, "coordination": 6.9, "bond_A": 2.446, "bader_charge_e": 2.2}, {"what": "La", "depth_under_the_top_layer_A": 2.42, "distances_to_those_before_A": [4.68], "coordination": 5.9, "bond_A": 2.402, "bader_charge_e": 2.16}, {"what": "O vacancy", "depth_under_the_top_layer_A": 1.15, "distances_to_those_before_A": [4.06, 2.24]}]}, "in the middle": {"search": "PET-MAD relaxed 978 starts, of which 450 left the phase, and r²SCAN+rVV10 relaxed 3. Of PET-MAD's starts, 31 came from the forms that like dopants or hosts take. The others ended +0.02 and +0.02 eV from this one.", "r²SCAN+rVV10_change_in_the_bonds_far_from_them_A": 0.11, "that_change_in_each_layer_from_the_top_A": [0.04, 0.07, 0.2, 0.63, 0.55, 0.23], "solution_energy_eV_per_La": {"r²SCAN+rVV10": 0.456, "r²SCAN": 0.479, "PBEsol": 0.389, "LDA": 0.308, "one-shot HSE06": 0.417, "methods_agree_on_the_sign": "yes"}, "change_from_the_undoped_film_in_the_top's_vacuum_over_the_bottom's_eV": {"PBEsol": 0.21, "LDA": 0.21}, "the_film's_own_edges_eV": {"r²SCAN+rVV10": {"top": {"ionisation_energy": 7.35, "electron_affinity": 3.72}, "bottom": {"ionisation_energy": 7.59, "electron_affinity": 3.96}, "gap": 3.63}, "one-shot HSE06": {"top": {"ionisation_energy": 8.12, "electron_affinity": 3.25}, "bottom": {"ionisation_energy": 8.36, "electron_affinity": 3.49}, "gap": 4.86}}, "r²SCAN+rVV10_sites": [{"what": "La", "depth_under_the_top_layer_A": 8.21, "coordination": 6.6, "bond_A": 2.435, "bader_charge_e": 2.16}, {"what": "La", "depth_under_the_top_layer_A": 7.95, "distances_to_those_before_A": [4.8], "coordination": 7.6, "bond_A": 2.455, "bader_charge_e": 2.16}, {"what": "O vacancy", "depth_under_the_top_layer_A": 9.5, "distances_to_those_before_A": [2.21, 4.16]}]}}, "r²SCAN+rVV10_structure_with_the_dopants_in_the_top_layer": {"cell_A": [[10.217, 0.0, 0.0], [0.0, 5.208, 0.0], [0.0, 0.0, 29.5]], "fractional_positions": {"O": "0.1868 0.6131 0.7626; 0.6356 0.2525 0.7543; 0.0447 0.1262 0.7417; 0.8933 0.6023 0.7120; 0.4210 0.6739 0.7048; 0.2312 0.2572 0.6778; 0.1808 0.7619 0.6708; 0.6890 0.7634 0.6699; 0.7328 0.2505 0.6695; 0.4907 0.2817 0.6536; 0.9995 0.3216 0.6482; 0.9556 0.8399 0.6154; 0.4636 0.8056 0.6114; 0.2763 0.2640 0.5902; 0.7763 0.2658 0.5863; 0.2278 0.7494 0.5828; 0.7297 0.7512 0.5801; 0.5428 0.1948 0.5619; 0.0501 0.1782 0.5605; 0.0022 0.6765 0.5236; 0.5063 0.6919 0.5209; 0.3181 0.2444 0.5014; 0.8179 0.2431 0.5000; 0.2714 0.7562 0.4937; 0.7744 0.7561 0.4907; 0.0885 0.3132 0.4731; 0.5859 0.3052 0.4731; 0.0500 0.8097 0.4307; 0.5578 0.7977 0.4296; 0.3599 0.2522 0.4132; 0.8585 0.2605 0.4128; 0.3160 0.7433 0.4056; 0.8183 0.7546 0.4005; 0.1235 0.2045 0.3857; 0.6227 0.2241 0.3841; 0.1228 0.7365 0.3355; 0.6198 0.7815 0.3320; 0.8910 0.2586 0.3278; 0.3763 0.1823 0.3255; 0.3794 0.6919 0.3213; 0.8751 0.7639 0.3105; 0.1614 0.2870 0.2939; 0.6556 0.3366 0.2918; 0.1050 0.7873 0.2454; 0.3922 0.8449 0.2406; 0.6727 0.8329 0.2391; 0.9024 0.2832 0.2374", "La": "0.2781 0.9662 0.7391; 0.8284 0.0324 0.7292", "Zr": "0.0800 0.4714 0.7130; 0.5876 0.4691 0.7034; 0.3345 0.5458 0.6401; 0.8412 0.5419 0.6358; 0.3829 0.9583 0.5494; 0.8862 0.9640 0.5479; 0.4271 0.5436 0.4597; 0.9284 0.5398 0.4586; 0.4701 0.9564 0.3707; 0.9744 0.9617 0.3685; 0.0103 0.5152 0.2760; 0.5361 0.6517 0.2713", "Hf": "0.1258 0.0510 0.6245; 0.6250 0.0395 0.6209; 0.1676 0.4588 0.5349; 0.6673 0.4598 0.5330; 0.2091 0.0424 0.4459; 0.7109 0.0488 0.4443; 0.2559 0.4434 0.3565; 0.7430 0.4809 0.3549; 0.2499 0.9332 0.2827; 0.7866 0.0686 0.2729"}}, "notes_on_the_results": {"doubts": ["With the host's own atoms put back, the film with the dopants in the top layer relaxes in PET-MAD to 0.45 eV over the undoped film, so its values probably include a lasting rearrangement of the host.", "With the host's own atoms put back, the film with the dopants in the second layer relaxes in PET-MAD to 0.72 eV over the undoped film, so its values probably include a lasting rearrangement of the host."]}, "run_times": ["a crystal's r²SCAN+rVV10 relaxation in VASP, with steps from PET-MAD, 7 runs (12 to 24 atoms): 246 to 776 s each on 16 vCPUs (AMD EPYC, Intel Xeon).", "a search of the faces with the learned potential PET-MAD, 4 runs (36 to 72 atoms): 219 to 600 s each on 16 vCPUs (AMD EPYC, Intel Xeon).", "a film's r²SCAN+rVV10 relaxation in VASP, with steps from PET-MAD, 15 runs (36 to 72 atoms): 715 to 2,705 s each on 16 vCPUs (AMD EPYC, Intel Xeon).", "a search of the dopants' sites with the learned potential PET-MAD, 12 runs (71 atoms): 243 to 835 s each on 32 vCPUs (AMD EPYC, Intel Xeon).", "a search of the dopants' sites with the learned potential PET-MAD, 14 runs (71 atoms): 26 to 142 s each on 8 vCPUs (AMD EPYC, Intel Xeon).", "a film's single points in VASP, in r²SCAN+rVV10, r²SCAN, PBEsol and the LDA, with Bader's charges by critic2, 4 runs (71 to 72 atoms): 2,045 to 3,680 s each on 16 vCPUs (AMD EPYC).", "a film's one-shot HSE06 single point in VASP, after one in r²SCAN+rVV10, 4 runs (71 to 72 atoms): 1,158 to 1,252 s each on 16 vCPUs (AMD EPYC, Intel Xeon).", "a crystal's single points in VASP, in r²SCAN+rVV10, r²SCAN, PBEsol and the LDA, with Bader's charges by critic2, 2 runs (5 to 24 atoms): 186 to 379 s each on 8 vCPUs (AMD EPYC).", "a crystal's one-shot HSE06 single point in VASP, after one in r²SCAN+rVV10 (24 atoms): 148 s on 16 vCPUs (AMD EPYC).", "a crystal's r²SCAN+rVV10 relaxation in VASP, with steps from PET-MAD (5 atoms): 461 s on 8 vCPUs (AMD EPYC).", "a crystal's one-shot HSE06 single point in VASP, after one in r²SCAN+rVV10, 2 runs (5 to 12 atoms): 135 to 155 s each on 8 vCPUs (AMD EPYC).", "a crystal's single points in VASP, in r²SCAN+rVV10, r²SCAN, PBEsol and the LDA, with Bader's charges by critic2 (12 atoms): 176 s on 16 vCPUs (AMD EPYC)."]}